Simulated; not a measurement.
{"series": "The Σ5 (430)/(100)[001] asymmetric tilt boundary in rock salt crystals", "what_changes": "the crystal", "about": "These values are gathered from the members' own records, and the series may have further members that aren't given here. A pair of members is compared in the methods that have both. The methods disagree on it if two put it in opposite orders, each by more than any stated margin, and it's otherwise too close to tell if one is within that margin. Signs are counted likewise. A percentage is null where the mean size is within the margin. Agreement between methods doesn't show that they're right.", "quantities": [{"quantity": "the boundary's energy, in J/m²", "methods_and_checks": [{"for": ["MgO"], "about": "DFT at 0 K in the DFT code, on the lowest form that a search with potentials found, but for any that was set aside. r²SCAN relaxed it, and HSE06 and PBEsol are single points, scaled to their own bulk volumes. The boundary has the crystal's own composition. The parted faces keep the boundary's repeat, with no larger reconstruction, and may keep part of the boundary. A larger repeat or a further search may find a weaker cut. Too few measurements could be compared to pass or fail our energies of oxides' boundaries. The mean error of r²SCAN was 0.83 J/m² for 2 loosely measured polycrystals, MgO and Al₂O₃ (45% of their size). Two or three ordered boundaries stood for each."}, {"for": ["TiN"], "about": "DFT at 0 K in the DFT code, on the lowest form that a search with potentials found, but for any that was set aside. r²SCAN relaxed it, and PBEsol and RPBE are single points, scaled to their own bulk volumes. The boundary has the crystal's own composition. The parted faces keep the boundary's repeat, with no larger reconstruction, and may keep part of the boundary. A larger repeat or a further search may find a weaker cut. Our energies of conducting compounds' boundaries have no lab check, as we found no usable measurement."}], "members": [{"member": "MgO", "r²SCAN": 1.814, "HSE06": 1.694, "PBEsol": 1.724}, {"member": "TiN", "r²SCAN": 2.055, "PBEsol": 2.186, "RPBE": 1.668}], "agreement": {"margin": 0.02, "all methods": {"on_each_member's_sign": {"agree": 2, "disagree": 0}, "on_each_pair's_order": {"agree": 1, "disagree": 0}}, "PBEsol against r²SCAN": {"on_each_member's_sign": {"agree": 2, "disagree": 0}, "on_each_pair's_order": {"agree": 1, "disagree": 0}, "mean_difference": 0.0205, "mean_absolute_difference_as_percent_of_the_mean_size": 5.7, "mean_absolute_difference_in_changes_between_members_as_percent_of_their_mean_size": 91.7}}}, {"quantity": "the work of separation, in J/m²", "methods_and_checks": [{"for": ["MgO"], "about": "DFT at 0 K in the DFT code, on the lowest form that a search with potentials found, but for any that was set aside. r²SCAN relaxed it, and HSE06 and PBEsol are single points, scaled to their own bulk volumes. The boundary has the crystal's own composition. The parted faces keep the boundary's repeat, with no larger reconstruction, and may keep part of the boundary. A larger repeat or a further search may find a weaker cut. Too few measurements could be compared to pass or fail our energies of oxides' boundaries. The mean error of r²SCAN was 0.83 J/m² for 2 loosely measured polycrystals, MgO and Al₂O₃ (45% of their size). Two or three ordered boundaries stood for each."}, {"for": ["TiN"], "about": "DFT at 0 K in the DFT code, on the lowest form that a search with potentials found, but for any that was set aside. r²SCAN relaxed it, and PBEsol and RPBE are single points, scaled to their own bulk volumes. The boundary has the crystal's own composition. The parted faces keep the boundary's repeat, with no larger reconstruction, and may keep part of the boundary. A larger repeat or a further search may find a weaker cut. Our energies of conducting compounds' boundaries have no lab check, as we found no usable measurement."}], "members": [{"member": "MgO", "r²SCAN": 1.13, "HSE06": 1.02, "PBEsol": 1.03}, {"member": "TiN", "r²SCAN": 2.13, "PBEsol": 2.06, "RPBE": 1.47}], "agreement": {"margin": 0.04, "all methods": {"on_each_member's_sign": {"agree": 2, "disagree": 0}, "on_each_pair's_order": {"agree": 1, "disagree": 0}}, "PBEsol against r²SCAN": {"on_each_member's_sign": {"agree": 2, "disagree": 0}, "on_each_pair's_order": {"agree": 1, "disagree": 0}, "mean_difference": -0.085, "mean_absolute_difference_as_percent_of_the_mean_size": 5.2, "mean_absolute_difference_in_changes_between_members_as_percent_of_their_mean_size": 3.0}}}, {"quantity": "the excess volume, in Å³/Å²", "methods_and_checks": [{"for": ["MgO"], "about": "DFT at 0 K in the DFT code, on the lowest form that a search with potentials found, but for any that was set aside. r²SCAN relaxed it, and HSE06 and PBEsol are single points, scaled to their own bulk volumes. The boundary has the crystal's own composition. The parted faces keep the boundary's repeat, with no larger reconstruction, and may keep part of the boundary. A larger repeat or a further search may find a weaker cut. Too few measurements could be compared to pass or fail our energies of oxides' boundaries. The mean error of r²SCAN was 0.83 J/m² for 2 loosely measured polycrystals, MgO and Al₂O₃ (45% of their size). Two or three ordered boundaries stood for each."}, {"for": ["TiN"], "about": "DFT at 0 K in the DFT code, on the lowest form that a search with potentials found, but for any that was set aside. r²SCAN relaxed it, and PBEsol and RPBE are single points, scaled to their own bulk volumes. The boundary has the crystal's own composition. The parted faces keep the boundary's repeat, with no larger reconstruction, and may keep part of the boundary. A larger repeat or a further search may find a weaker cut. Our energies of conducting compounds' boundaries have no lab check, as we found no usable measurement."}], "members": [{"member": "MgO", "r²SCAN": 1.21}, {"member": "TiN", "r²SCAN": 0.83}]}]}